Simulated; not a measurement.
{"formula": "Co12P7", "space_group": "P-6", "property": "altermagnetism and spin splitting", "method": {"name": "r²SCAN", "program": "dft", "known_error": "Its classing of a given order agreed with a second analysis for all 137 antiferromagnets in our tests, so it is as sure as the calculated order and structure."}, "notes": ["The remaining notes are on the crystal's structure and ground state.", "r²SCAN puts the magnetic metals Cr, Fe and Co too low in energy beside many of their compounds, so one that has been made can seem unstable, most of all where that element is among its competing phases.", "r²SCAN can give a metal moments that are too large, or that the real one lacks, and can choose the wrong order."], "structure": {"cell": {"a": 8.349, "c": 3.326}, "sites": [["Co", "3j", 0.0097, 0.265, 0], ["Co", "3j", 0.1332, 0.6314, 0], ["Co", "3k", 0.192, 0.1928, 0.5], ["Co", "3k", 0.5276, 0.1351, 0.5], ["P", "1a", 0, 0, 0], ["P", "3j", 0.4421, 0.2806, 0], ["P", "3k", 0.1579, 0.4477, 0.5]], "relaxed_in": "r²SCAN", "starting_structure": "a calculated one from the Open Quantum Materials Database"}, "values": {"is_altermagnet": false, "largest_spin_moment_within_a_sphere_μB": 1.11}, "ground_state": {"method": "r²SCAN", "program": "dft", "energy_above_hull_meV_per_atom": 71, "magnetic_order": "antiferromagnetic"}, "notes_on_the_results": {"notes": ["In the calculated order, spins are parallel out to 2.78 Å, and opposed in all of the Co3–Co3 pairs at 3.33 Å and in all at 4.34 Å. That leaves out the Co atoms with smaller moments. An element's sites are numbered as they come in the structure. The real crystal's pattern can be another.", "It isn't an altermagnet, since a translation takes one spin's atoms to the other's, which makes the two spins' bands the same at every k-point. None of the orders that were searched is one."]}}